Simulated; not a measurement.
{"formula": "C5H7CdCl2NO2", "space_group": "P2_12_12_1", "property": "band gap", "method": {"name": "HSE06, without phonons or spin–orbit coupling, but for the values that name the coupling", "program": "dft", "known_error": "In our tests on crystals other than halides to which it gave 4 to 6 eV, HSE06 missed 14 measured band gaps by 0.4 eV on average, nearly always too narrow, and 28 edges of absorption by as much, either way."}, "notes": ["HSE06's band edges were sought on its k-mesh, at points where the ground state's bands lie at or near their edges, and where its own levels pointed to a narrower gap. So a place that symmetry doesn't fix is usually taken from those bands, and is only rough.", "Coordinates of k are in the reciprocal axes of the conventional cell."], "values": {"band_gap_eV": 4.59, "gap_type": "direct", "valence_top_at": "near k = (0.27, 0, 0)", "conduction_bottom_at": "near k = (0.27, 0, 0)", "least_direct_gap_eV": 4.59, "band_gap_with_spin_orbit_eV": 4.59}, "structure": {"cell": {"a": 6.221, "b": 7.365, "c": 19.024}, "sites": [["N", "4a", 0.131, 0.0876, 0.3653], ["H", "4a", 0.0012, 0.715, 0.4547], ["H", "4a", 0.0362, 0.5588, 0.2583], ["H", "4a", 0.0622, 0.8274, 0.3325], ["H", "4a", 0.0523, 0.9313, 0.5555], ["H", "4a", 0.1328, 0.3831, 0.2923], ["H", "4a", 0.1523, 0.2519, 0.5286], ["H", "4a", 0.2021, 0.3438, 0.4018], ["Cd", "4a", 0.006, 0.4241, 0.7501], ["C", "4a", 0.0462, 0.8552, 0.4462], ["C", "4a", 0.0769, 0.9137, 0.378], ["C", "4a", 0.0731, 0.9755, 0.5016], ["C", "4a", 0.1298, 0.1542, 0.4867], ["C", "4a", 0.158, 0.2083, 0.4181], ["O", "4a", 0.1493, 0.5157, 0.2904], ["O", "4a", 0.1618, 0.1416, 0.2992], ["Cl", "4a", 0.0685, 0.6771, 0.6561], ["Cl", "4a", 0.1598, 0.1721, 0.6692]], "relaxed_in": "r²SCAN+rVV10", "starting_structure": "a measured one from the Crystallography Open Database"}, "ground_state": {"method": "r²SCAN+rVV10", "program": "dft", "energy_above_hull_meV_per_atom": 251, "band_gap_eV": 3.72, "magnetic_order": "none"}, "notes_on_the_results": {"notes": ["The valence bands are as high at the zone-boundary point k = (0.5, 0, 0), to within 0.01 eV.", "Spin–orbit coupling doesn't change the gap in r²SCAN on this structure, and so is taken not to change HSE06's."]}, "run_times": {"this_property": ["HSE06 single point with band energies (72 atoms, 9 k-points, bands at 8 k-points): 56 s on 32 vCPUs (AMD EPYC).", "r²SCAN single point, 2 runs (72 atoms): 12 s (12 k-points) and 26 s (50 k-points) on 16 vCPUs (AMD EPYC).", "r²SCAN single point with band energies, 2 runs (72 atoms, 12 k-points): 22 s (bands at 13 k-points) and 29 s (bands at 33 k-points) on 16 vCPUs (AMD EPYC).", "r²SCAN+SOC single point with band energies (72 atoms, 12 k-points, with a search for the band edges over many further k-points): 5.3 min on 16 vCPUs (AMD EPYC).", "Together these used 2.3 vCPU-hours.", "Of these, the runs added for a study of the band edges with spin–orbit coupling (methods run: r²SCAN, r²SCAN+SOC) used 1.8 vCPU-hours.", "A calculation may also rest on runs that weren't added for it."]}}